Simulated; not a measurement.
{"formula": "ScZrRhAu", "space_group": "P4mm", "property": "Bader charges", "method": {"name": "r²SCAN, with Bader's analysis of the density", "program": "our DFT code", "known_error": "In our tests on over 100 crystals, our DFT code's and VASP's mean charges of an element differed by 0.01 e in the median, and by about 0.3 e at most, in perchlorates, where our DFT code's match a calculation with all the electrons."}, "notes": ["A Bader charge is not an oxidation state: in a salt it's usually smaller, and in an alloy it also counts how the atoms share the space.", "Our own script averages the atoms' charges, and gives any maximum of the density on a bond between two like atoms of a non-metal or metalloid to those atoms.", "Electrons between the atoms, as in an electride, count as an atom's unless the density has a maximum there.", "The values leave out spin–orbit coupling."], "caution": "The crystal's structure or ground state is in some doubt; see the notes after the results.", "values": {"mean_charges_e": {"Sc": 1.59, "Zr": 1.5, "Rh": -1.66, "Au": -1.44}, "mean_basin_volumes_Å3": {"Sc": 10.4, "Zr": 14.5, "Rh": 23.0, "Au": 25.3}}, "structure": {"cell": {"a": 3.171, "c": 7.278}, "sites": [["Sc", "1a", 0, 0, 0], ["Zr", "1a", 0, 0, 0.4667], ["Rh", "1b", 0.5, 0.5, 0.2249], ["Au", "1b", 0.5, 0.5, 0.7458]], "relaxed_in": "r²SCAN", "starting_structure": "a calculated one from the Alexandria database"}, "ground_state": {"method": "r²SCAN", "program": "our DFT code", "energy_above_hull_meV_per_atom": 82, "magnetic_order": "antiferromagnetic", "kind_of_order_is_decided_in_this_method": false}, "notes_on_the_results": {"notes": ["The remaining notes are on the crystal's structure and ground state.", "The magnetic order is undecided, since the lowest states are too close to rank with confidence. DFT often gives a metal weak moments that the real one lacks, so this one's may not be real."]}, "run_times": {"this_property": ["Our DFT code, r²SCAN single point with Bader charges (8 atoms, 1,728 k-points, spin-polarised): 60 s on 16 vCPUs (AMD EPYC)."]}}